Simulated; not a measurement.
{"formula": "RbY3F10", "space_group": "Fm-3m", "property": "effective masses", "method": {"name": "r²SCAN without spin–orbit coupling or phonons, as the bare bands' conductivity masses, averaged over each edge's carriers at 300 K", "program": "The DFT code and BoltzTraP2 26.3.1", "known_error": "We have no test on bands as narrow as its holes', whose masses depend strongly on the functional, and whose real carriers often hop as small polarons, while in our tests the electrons' masses of 12 semiconductors were 8% off HSE06's."}, "notes": ["The distance to the next band is the least at one k-point, among the states within 0.1 eV of the edge.", "The remaining notes are on the crystal's structure and ground state.", "The gap of a halide in r²SCAN is typically 25 to 35% too narrow, by our tests."], "values": {"electron_mass_mₑ": 1.4, "electron_density_of_states_mass_mₑ": 1.3, "effective_density_of_conduction_states_at_300_K_per_cm3": 3.6e+19, "conduction_bottom_at": "Γ", "distance_to_the_next_conduction_band_eV": 0.8, "hole_mass_mₑ": 20, "hole_density_of_states_mass_mₑ": 23, "effective_density_of_valence_states_at_300_K_per_cm3": 2.7e+21, "valence_top_at": "Γ", "distance_to_the_next_valence_band_eV": 0.0}, "structure": {"cell": {"a": 11.589}, "sites": [["Rb", "8c", 0.25, 0.25, 0.25], ["Y", "24e", 0.2599, 0, 0], ["F", "32f", 0.3893, 0.3893, 0.3893], ["F", "48h", 0, 0.1655, 0.1655]], "relaxed_in": "r²SCAN", "starting_structure": "a calculated one from the Materials Cloud three-dimensional crystals database, as copied in the data set Massive Atomic Diversity"}, "ground_state": {"method": "r²SCAN", "program": "dft", "energy_above_hull_meV_per_atom": 0, "magnetic_order": "none"}, "notes_on_the_results": {"notes": ["Three bands meet at the valence top."]}, "run_times": {"this_property": ["r²SCAN single point with band energies, 2 runs (28 atoms, 3×3×3 k-mesh): 23 s (bands at 10 k-points) and 24 s (bands at 14 k-points) on 4 vCPUs (AMD EPYC).", "r²SCAN single point with band energies, 3 runs (28 atoms, 3×3×3 k-mesh): from 11 s (bands at 52 k-points) to 35 s (bands at 320 k-points) on 16 vCPUs (AMD EPYC), summing to 73 s.", "BoltzTraP2, band interpolation and Boltzmann transport (28 atoms, 14 bands, 52 irreducible k-points): 6 s on 4 vCPUs (Intel Xeon).", "Together these used 23 vCPU-minutes."]}}